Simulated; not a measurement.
{"series": "Wet etching by HF, with 1 further water molecule: SiF₃ bound to N", "what_changes": "the group that leaves", "about": "These values are gathered from the members' own records, and the series may have further members that aren't given here. A pair of members is compared in the methods that have both. The methods disagree on it if two put it in opposite orders, each by more than any stated margin, and it's otherwise too close to tell if one is within that margin. Signs are counted likewise. A percentage is null where the mean size is within the margin. Agreement between methods doesn't show that they're right.", "quantities": [{"quantity": "the free-energy barrier at 25 °C, in kJ/mol, as the largest rise from the separate reactants, their complex or an intermediate", "methods_and_checks": ["Each cluster is a free molecule, whose name gives the bond that breaks after a dash, or as atoms 1 and 2 of its SMILES, and one step's rate isn't a film's etch rate. The functionals' values are def2-TZVPD single points by PySCF 2.15.1, in SMD water unless another continuum is named, on B3LYP-D4's structures, which a learned potential proposed, and with B3LYP-D4's vibrations. Any CCSD(T) is Psi4 1.11's DLPNO, with MP2's correction to the basis limit and ωB97M-V's solvation. The separate reactants are the cluster alone, and the etchant with its waters, each at 1 mol/L but for water, which is pure. Every method's barrier is along the path whose top is the lowest found by ωB97M-V, though it may start from a minimum beside that path, and every method's highest free energy is on that same path, which needn't be the lowest by the other methods. These calculations missed their check against measurements. ωB97M-V's barriers are 13 kJ/mol (17%) off on average for molecules in water, and order 49 of 53 clearly different pairs rightly, but its differences are about as far off as the measured ones are large. Against films' etch rates it's 27 kJ/mol (30%) off for Si, Ge and their compounds, and 44 (54%) too low for metals' oxides. It orders only 24 of 35 clear pairs of films rightly, and wrongly makes nitride faster than silica in dilute HF, and Ge slower than Si in H₂O₂."], "members": [{"member": "SiF₃–NHSiH₃", "note": "Associative. Its record lists a doubt.", "ωB97M-V": 50.6, "PBE0-D3(BJ)": 52.3, "r²SCAN-D4": 48.6, "LC-ωPBE-D3(BJ)": 56.0, "CCSD(T)": 56.3, "ωB97M-V in C-PCM": 64.5}, {"member": "SiF₃–N(SiH₃)₂", "note": "Associative.", "ωB97M-V": 59.8, "PBE0-D3(BJ)": 66.8, "r²SCAN-D4": 56.2, "LC-ωPBE-D3(BJ)": 63.5, "CCSD(T)": 71.7, "ωB97M-V in C-PCM": 78.7}], "agreement": {"margin": 4.0, "all methods": {"on_each_member's_sign": {"agree": 2, "disagree": 0}, "on_each_pair's_order": {"agree": 1, "disagree": 0}}, "PBE0-D3(BJ) against ωB97M-V": {"on_each_member's_sign": {"agree": 2, "disagree": 0}, "on_each_pair's_order": {"agree": 1, "disagree": 0}, "mean_difference": 4.35, "mean_absolute_difference_as_percent_of_the_mean_size": 7.9, "mean_absolute_difference_in_changes_between_members_as_percent_of_their_mean_size": 57.6}, "r²SCAN-D4 against ωB97M-V": {"on_each_member's_sign": {"agree": 2, "disagree": 0}, "on_each_pair's_order": {"agree": 1, "disagree": 0}, "mean_difference": -2.8, "mean_absolute_difference_as_percent_of_the_mean_size": 5.1, "mean_absolute_difference_in_changes_between_members_as_percent_of_their_mean_size": 17.4}, "LC-ωPBE-D3(BJ) against ωB97M-V": {"on_each_member's_sign": {"agree": 2, "disagree": 0}, "on_each_pair's_order": {"agree": 1, "disagree": 0}, "mean_difference": 4.55, "mean_absolute_difference_as_percent_of_the_mean_size": 8.2, "mean_absolute_difference_in_changes_between_members_as_percent_of_their_mean_size": 18.5}, "CCSD(T) against ωB97M-V": {"on_each_member's_sign": {"agree": 2, "disagree": 0}, "on_each_pair's_order": {"agree": 1, "disagree": 0}, "mean_difference": 8.8, "mean_absolute_difference_as_percent_of_the_mean_size": 15.9, "mean_absolute_difference_in_changes_between_members_as_percent_of_their_mean_size": 67.4}, "ωB97M-V in C-PCM against ωB97M-V": {"on_each_member's_sign": {"agree": 2, "disagree": 0}, "on_each_pair's_order": {"agree": 1, "disagree": 0}, "mean_difference": 16.4, "mean_absolute_difference_as_percent_of_the_mean_size": 29.7, "mean_absolute_difference_in_changes_between_members_as_percent_of_their_mean_size": 54.3}}}, {"quantity": "the path's highest free energy above the separate reactants at 25 °C, in kJ/mol", "methods_and_checks": ["Each cluster is a free molecule, whose name gives the bond that breaks after a dash, or as atoms 1 and 2 of its SMILES, and one step's rate isn't a film's etch rate. The functionals' values are def2-TZVPD single points by PySCF 2.15.1, in SMD water unless another continuum is named, on B3LYP-D4's structures, which a learned potential proposed, and with B3LYP-D4's vibrations. Any CCSD(T) is Psi4 1.11's DLPNO, with MP2's correction to the basis limit and ωB97M-V's solvation. The separate reactants are the cluster alone, and the etchant with its waters, each at 1 mol/L but for water, which is pure. Every method's barrier is along the path whose top is the lowest found by ωB97M-V, though it may start from a minimum beside that path, and every method's highest free energy is on that same path, which needn't be the lowest by the other methods. These calculations missed their check against measurements. ωB97M-V's barriers are 13 kJ/mol (17%) off on average for molecules in water, and order 49 of 53 clearly different pairs rightly, but its differences are about as far off as the measured ones are large. Against films' etch rates it's 27 kJ/mol (30%) off for Si, Ge and their compounds, and 44 (54%) too low for metals' oxides. It orders only 24 of 35 clear pairs of films rightly, and wrongly makes nitride faster than silica in dilute HF, and Ge slower than Si in H₂O₂."], "members": [{"member": "SiF₃–NHSiH₃", "ωB97M-V": 46.5, "PBE0-D3(BJ)": 52.3, "r²SCAN-D4": 41.8, "LC-ωPBE-D3(BJ)": 50.8, "CCSD(T)": 56.3, "ωB97M-V in C-PCM": 64.5}, {"member": "SiF₃–N(SiH₃)₂", "ωB97M-V": 59.8, "PBE0-D3(BJ)": 66.8, "r²SCAN-D4": 56.2, "LC-ωPBE-D3(BJ)": 63.5, "CCSD(T)": 71.7, "ωB97M-V in C-PCM": 78.7}], "agreement": {"margin": 4.0, "all methods": {"on_each_member's_sign": {"agree": 2, "disagree": 0}, "on_each_pair's_order": {"agree": 1, "disagree": 0}}, "PBE0-D3(BJ) against ωB97M-V": {"on_each_member's_sign": {"agree": 2, "disagree": 0}, "on_each_pair's_order": {"agree": 1, "disagree": 0}, "mean_difference": 6.4, "mean_absolute_difference_as_percent_of_the_mean_size": 12.0, "mean_absolute_difference_in_changes_between_members_as_percent_of_their_mean_size": 9.0}, "r²SCAN-D4 against ωB97M-V": {"on_each_member's_sign": {"agree": 2, "disagree": 0}, "on_each_pair's_order": {"agree": 1, "disagree": 0}, "mean_difference": -4.15, "mean_absolute_difference_as_percent_of_the_mean_size": 7.8, "mean_absolute_difference_in_changes_between_members_as_percent_of_their_mean_size": 8.3}, "LC-ωPBE-D3(BJ) against ωB97M-V": {"on_each_member's_sign": {"agree": 2, "disagree": 0}, "on_each_pair's_order": {"agree": 1, "disagree": 0}, "mean_difference": 4.0, "mean_absolute_difference_as_percent_of_the_mean_size": 7.5, "mean_absolute_difference_in_changes_between_members_as_percent_of_their_mean_size": 4.5}, "CCSD(T) against ωB97M-V": {"on_each_member's_sign": {"agree": 2, "disagree": 0}, "on_each_pair's_order": {"agree": 1, "disagree": 0}, "mean_difference": 10.9, "mean_absolute_difference_as_percent_of_the_mean_size": 20.4, "mean_absolute_difference_in_changes_between_members_as_percent_of_their_mean_size": 15.8}, "ωB97M-V in C-PCM against ωB97M-V": {"on_each_member's_sign": {"agree": 2, "disagree": 0}, "on_each_pair's_order": {"agree": 1, "disagree": 0}, "mean_difference": 18.5, "mean_absolute_difference_as_percent_of_the_mean_size": 34.7, "mean_absolute_difference_in_changes_between_members_as_percent_of_their_mean_size": 6.8}}}, {"quantity": "the free energy of the whole reaction with the neutral reagent, between separate molecules with no explicit water at 25 °C, in kJ/mol", "methods_and_checks": ["Each cluster is a free molecule, whose name gives the bond that breaks after a dash, or as atoms 1 and 2 of its SMILES, and one step's rate isn't a film's etch rate. The functionals' values are def2-TZVPD single points by PySCF 2.15.1, in SMD water unless another continuum is named, on B3LYP-D4's structures, which a learned potential proposed, and with B3LYP-D4's vibrations. Any CCSD(T) is Psi4 1.11's DLPNO, with MP2's correction to the basis limit and ωB97M-V's solvation. The separate reactants are the cluster alone, and the etchant with its waters, each at 1 mol/L but for water, which is pure.", "Against eight measured equilibria, ωB97M-V's net reactions are 28 kJ/mol (109%) too favourable for the four in which HF replaces a borate's OH, and 6 (47%) off on average for the rest.", "Against the NBS tables (Wagman et al., J. Phys. Chem. Ref. Data 11, Suppl. 2, 1982), ωB97M-V in SMD hydrates a lone HF 14 kJ/mol (43%) too weakly, and a water 4 kJ/mol (16%) too strongly, which by itself makes the side with HF too high."], "members": [{"member": "SiF₃–NHSiH₃", "ωB97M-V": -42.2, "PBE0-D3(BJ)": -39.2, "r²SCAN-D4": -49.1, "LC-ωPBE-D3(BJ)": -36.0, "CCSD(T)": -45.0, "ωB97M-V in C-PCM": -45.2}, {"member": "SiF₃–N(SiH₃)₂", "ωB97M-V": -50.0, "PBE0-D3(BJ)": -47.3, "r²SCAN-D4": -57.0, "LC-ωPBE-D3(BJ)": -43.2, "CCSD(T)": -53.4, "ωB97M-V in C-PCM": -51.4}], "agreement": {"margin": 4.0, "all methods": {"on_each_member's_sign": {"agree": 2, "disagree": 0}, "on_each_pair's_order": {"agree": 1, "disagree": 0}}, "PBE0-D3(BJ) against ωB97M-V": {"on_each_member's_sign": {"agree": 2, "disagree": 0}, "on_each_pair's_order": {"agree": 1, "disagree": 0}, "mean_difference": 2.85, "mean_absolute_difference_as_percent_of_the_mean_size": 6.2, "mean_absolute_difference_in_changes_between_members_as_percent_of_their_mean_size": 3.8}, "r²SCAN-D4 against ωB97M-V": {"on_each_member's_sign": {"agree": 2, "disagree": 0}, "on_each_pair's_order": {"agree": 1, "disagree": 0}, "mean_difference": -6.95, "mean_absolute_difference_as_percent_of_the_mean_size": 15.1, "mean_absolute_difference_in_changes_between_members_as_percent_of_their_mean_size": 1.3}, "LC-ωPBE-D3(BJ) against ωB97M-V": {"on_each_member's_sign": {"agree": 2, "disagree": 0}, "on_each_pair's_order": {"agree": 1, "disagree": 0}, "mean_difference": 6.5, "mean_absolute_difference_as_percent_of_the_mean_size": 14.1, "mean_absolute_difference_in_changes_between_members_as_percent_of_their_mean_size": 7.7}, "CCSD(T) against ωB97M-V": {"on_each_member's_sign": {"agree": 2, "disagree": 0}, "on_each_pair's_order": {"agree": 1, "disagree": 0}, "mean_difference": -3.1, "mean_absolute_difference_as_percent_of_the_mean_size": 6.7, "mean_absolute_difference_in_changes_between_members_as_percent_of_their_mean_size": 7.7}, "ωB97M-V in C-PCM against ωB97M-V": {"on_each_member's_sign": {"agree": 2, "disagree": 0}, "on_each_pair's_order": {"agree": 1, "disagree": 0}, "mean_difference": -2.2, "mean_absolute_difference_as_percent_of_the_mean_size": 4.8, "mean_absolute_difference_in_changes_between_members_as_percent_of_their_mean_size": 20.5}}}]}